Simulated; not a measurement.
{"formula": "Mg2FeO3", "space_group": "P-1", "property": "orbital make-up of the electronic states", "method": {"name": "r²SCAN+U (U = 2.5 eV on Fe), with Löwdin's projections of the states", "program": "our DFT code", "known_error": "In our tests on eleven compounds of Cr to Ni, VASP's U, which acts on other orbitals than our DFT code's, gave the d states 1 to 9 points more of the valence edge, in one made the lowest empty state another band's, and moved the d states' centre up by up to 0.4 eV and the anion's p down by up to 0.6 in the five where those were compared, while another choice of orbitals often changes a share by 10 to 60% of itself."}, "notes": ["Our DFT code projects the states on free atoms' orbitals, made orthogonal by Löwdin's method, and our own script averages over energy, so counts and shares are approximate.", "A shell's centre is the mean energy of the middle 80% of its filled states, over all its element's atoms, and its marks are the means around their 10% and 90% points. Its count includes its share of the bonds, so a formally empty shell has one too.", "What a shell has below the lowest energy that is counted, as in the 2s bands of N, O and F, is left out, so its count can be short.", "Energies are from the valence-band top, and states are counted down to −12 eV. A shell may have gaps between its marks, so its centre is a mean and needn't be a level. Weight in a distant band can pull a mark far out, and the centre too.", "The U lowers the filled states of the shell that it acts on and raises the empty ones, so these figures depend on its size.", "The shares of the highest filled and the lowest empty state are means over any states that are degenerate with them. Those within 0.3 eV can differ, since a flatter band nearby can outweigh that state.", "The rest of the states lies in shells that aren't named, such as most elements' outer s, or in no orbital, as between the atoms. At the lowest empty state it is so large that the named shells are a poor description. Most metals' empty p shells aren't projected on, so their neighbours' counts and shares take in part of that weight.", "The remaining notes are on the crystal's structure and ground state.", "The crystal's structure is within 0.1 Å of space group C2/m.", "In our tests on oxides, the gap in r²SCAN with a U missed measured ones by 0.5 eV on average, and was about as often too wide as too narrow.", "r²SCAN+U can choose the wrong magnetic order, or give one to a crystal that really has none.", "With a U, an order of the d orbitals can distort a crystal far more than it really does."], "caution": "The crystal's structure or ground state is in some doubt; see the notes after the results.", "values": {"filled_shells": {"Fe 3d": {"electrons_per_atom": 6.2, "centre_eV": -3.56, "lower_mark_eV": -6.3, "upper_mark_eV": -0.5}, "O 2p": {"electrons_per_atom": 5.4, "centre_eV": -4.15, "lower_mark_eV": -6.3, "upper_mark_eV": -2.2}}, "shares_within_0.3_eV_of_the_valence_band_top_percent": {"Fe 3d": 86, "O 2p": 12, "the rest": 1}, "shares_within_0.3_eV_of_the_conduction_band_bottom_percent": {"Fe 3d": 91, "O 2p": 5, "the rest": 4}, "shares_of_the_highest_filled_state_percent": {"Fe 3d": 87, "O 2p": 13, "the rest": 1}, "shares_of_the_lowest_empty_state_percent": {"Fe 3d": 9, "O 2p": 2, "the rest": 90}}, "structure": {"cell": {"a": 2.999, "b": 4.249, "c": 5.18, "alpha": 113.65, "beta": 105.72, "gamma": 90.46}, "sites": [["Mg", "2i", 0.3363, 0.3319, 0.667], ["Fe", "1a", 0, 0, 0], ["O", "1c", 0, 0.5, 0], ["O", "2i", 0.3177, 0.8247, 0.6531]], "relaxed_in": "r²SCAN+U (U = 2.5 eV on Fe)", "starting_structure": "a calculated one from the Open Quantum Materials Database"}, "ground_state": {"method": "r²SCAN+U", "program": "our DFT code", "energy_above_hull_meV_per_atom": 16, "magnetic_order": "antiferromagnetic"}, "notes_on_the_results": {"notes": ["The remaining notes are on the crystal's structure and ground state.", "The crystal's relaxation began in space group Immm with 6 atoms in the primitive cell, and didn't keep that symmetry.", "The lowest calculated mixture of competing phases rests on the fitted energy of Fe, with which that metal's compounds are usually off by 0.1 eV for each of its atoms, and seldom by over 0.3. Alloys and other metal-rich compounds of Fe are left out in r²SCAN+U, and one of them might lower the mixture.", "The electrons with a U may settle in several states, and this is the lowest that a search found in this cell."]}, "run_times": {"this_property": ["Our DFT code, r²SCAN+U single point with density of states (12 atoms, 180 k-points, 1,672-point k-mesh for the density of states, spin-polarised): 55 s on 16 vCPUs (AMD EPYC)."]}}